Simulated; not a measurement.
{"formula": "Ag4Ga3Al", "space_group": "C2/m", "property": "relaxed structure and formation energy", "method": {"name": "r²SCAN", "program": "dft", "known_error": "On alloys and other crystals with few anions or none in our tests, it missed measured formation enthalpies by 0.05 eV per atom and volumes by 1.5% on average. Its competing phases and elements may have used any of our builds. Put on one zero, their energies agreed within 0.13 meV per atom in nine of ten, but about one magnetic run in fifty ended in another state."}, "notes": ["A learned potential took the relaxation's first steps, and DFT finished it. No distortion of lower symmetry was looked for, except any that an order of spins or orbitals brings, so the crystal may be unstable against one.", "The hull is built from a list of measured and predicted phases of these elements, in the same method. Most of those were relaxed by a learned potential and then loosely by DFT, which in a few left the potential's cell as it was.", "In our tests the cohesive energies of 22 transition metals missed by 0.4 eV per atom on average, and a compound carries its elements' errors in proportion.", "The states at the Fermi level are averaged over about 0.1 eV.", "A label such as Ag1 counts that element's sites, in the structure's order.", "The formation energy is relative to fcc Ag, α-Ga and fcc Al.", "Our list of phases has no other structure of this formula, so none was compared."], "structure": {"cell": {"a": 18.598, "b": 3.008, "c": 5.031, "beta": 106.11}, "sites": [["Ag", "4i", 0.1225, 0, 0.7961], ["Ag", "4i", 0.375, 0, 0.6971], ["Ga", "2a", 0, 0, 0], ["Ga", "4i", 0.25, 0, 0.2471], ["Al", "2d", 0, 0.5, 0.5]], "relaxed_in": "r²SCAN", "before_relaxation": {"source": "a calculated one from the Alexandria database", "space_group": "C2/m", "cell": {"a": 18.677, "b": 2.944, "c": 5.321, "beta": 106.03}, "sites": [["Ag", "4i", 0.1217, 0, 0.7725], ["Ag", "4i", 0.3748, 0, 0.7171], ["Ga", "2a", 0, 0, 0], ["Ga", "4i", 0.2499, 0, 0.2428], ["Al", "2d", 0, 0.5, 0.5]]}}, "values": {"formation_energy_eV_per_atom": 0.036, "energy_above_hull_meV_per_atom": 75, "cohesive_energy_eV_per_atom": 2.91, "band_gap_eV": 0.0, "states_at_fermi_level_per_eV_per_atom": 0.3, "unenhanced_sommerfeld_coefficient_mJ_per_K2_per_mol_of_atoms": 0.71, "density_g_per_cm3": 8.2, "volume_Å3_per_atom": 16.9, "magnetic_order": "none", "dimensions_of_bonding": 3, "is_polar": false, "nearest_neighbours_Å": {"Ag–Ga": 2.75, "Ag–Al": 2.77}, "neighbours": {"Ag1": "4 Ga (1 at 2.75, 1 at 2.79 and 2 at 2.87 Å), 2 Al at 2.79 Å and 6 Ag (2 at 2.91, 2 at 2.95 and 2 at 3.01 Å) [anticuboctahedron]", "Ag2": "5 Ga (1 at 2.76, 2 at 2.83 and 2 at 2.85 Å), 1 Al at 2.77 Å and 6 Ag (2 at 2.91, 2 at 2.95 and 2 at 3.01 Å) [anticuboctahedron]", "Ga1": "6 Ag (2 at 2.75 and 4 at 2.83 Å), 4 Al at 2.93 Å and 2 Ga at 3.01 Å [cuboctahedron]", "Ga2": "6 Ag at 2.76 to 2.87 Å and 6 Ga (2 at 2.91, 2 at 2.96 and 2 at 3.01 Å) [cuboctahedron]", "Al": "6 Ag (2 at 2.77 and 4 at 2.79 Å), 4 Ga at 2.93 Å and 2 Al at 3.01 Å [cuboctahedron]"}, "lowest_mixture_of_other_formulas": [{"formula": "Ag4Al", "space_group": "P2_13", "share_of_atoms": 0.625, "formation_energy_eV_per_atom": -0.062, "structure_is_by_analogy": true}, {"formula": "Ga", "share_of_atoms": 0.375}], "energy_above_that_mixture_meV_per_atom": 75}, "notes_on_the_results": {"notes": ["No lower state came from starting with parallel spins."]}, "run_times": {"relaxation_and_ground_state": ["The learned potential PET-MAD, first guess at the structure, which DFT may not use (8 atoms): 13 s on 4 vCPUs (AMD EPYC).", "r²SCAN single point, 4 runs (8 atoms): from 9 s (240 k-points, light settings) to 18 s (240 k-points, spin-polarised, light settings) on 4 vCPUs (AMD EPYC), summing to 56 s.", "r²SCAN single point (8 atoms, 784 k-points): 13 s on 16 vCPUs (AMD EPYC).", "r²SCAN relaxation, 2 runs (8 atoms): 17 s (320 k-points, 6 steps) and 18 s (784 k-points, 4 steps) on 16 vCPUs (AMD EPYC).", "r²SCAN single point with band energies (8 atoms, 405 k-points, bands at 414 k-points): 12 s on 16 vCPUs (AMD EPYC).", "Together these used 21 vCPU-minutes."]}}